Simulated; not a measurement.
{"formula": "CuMgV2O7", "space_group": "P2/c", "property": "electric field gradients and quadrupole couplings", "method": {"name": "r²SCAN+U (U = 3 eV on Cu and 1 eV on V)", "program": "dft", "known_error": "In our tests on 74 crystals, none a known magnet or with a U, 83 quadrupole couplings lay typically 10% from the measured ones, but small ones can be far off, and in four salts with nearly degenerate d orbitals Fe's Mössbauer splittings were mostly 1.6 to 3 times too large."}, "notes": ["The gradients are for atoms at rest. Vzz is the tensor's principal value of largest size. A coupling is the size of eQVzz/h, for the isotope's tabulated quadrupole moment Q (Stone, IAEA, INDC(NDS)-0833, 2021). A site's number counts its element's sites in the structure's order.", "The gradients are those of the magnetic state, whose order, uneven filling of the orbitals or slight distortion can give a site a gradient or an asymmetry that the structure's symmetry forbids. Where it makes a site's atoms differ, the largest is given. An NQR line leaves out the hyperfine field of that order, which would split it.", "The remaining notes are on the crystal's structure and ground state.", "In our tests on ten oxides and oxychlorides of divalent Cu, the gap in r²SCAN with a U missed measured ones by 0.4 eV on average, and was from 1.0 too narrow to 0.4 too wide.", "r²SCAN+U can choose the wrong magnetic order, or give one to a crystal that really has none."], "caution": "Some of these results are doubtful; see the notes after them.", "structure": {"cell": {"a": 9.677, "b": 8.33, "c": 10.193, "beta": 96.56}, "sites": [["Cu", "2e", 0, 0.0617, 0.25], ["Cu", "4g", 0.296, 0.4292, 0.9088], ["Mg", "2e", 0, 0.428, 0.25], ["Mg", "4g", 0.3513, 0.0673, 0.9198], ["V", "4g", -0.0128, 0.2227, 0.5449], ["V", "4g", 0.3292, 0.284, 0.2096], ["V", "4g", 0.333, 0.2407, 0.624], ["O", "2f", 0.5, 0.3567, 0.25], ["O", "4g", -0.0457, 0.401, 0.6065], ["O", "4g", 0.0257, 0.2325, 0.1261], ["O", "4g", 0.1044, 0.076, 0.885], ["O", "4g", 0.1605, 0.1713, 0.5939], ["O", "4g", 0.2221, 0.4249, 0.2685], ["O", "4g", 0.3061, 0.2555, 0.0397], ["O", "4g", 0.3153, 0.1106, 0.2845], ["O", "4g", 0.3566, 0.2638, 0.7933], ["O", "4g", 0.3473, 0.4104, 0.5407], ["O", "4g", 0.4287, 0.0912, 0.5682]], "relaxed_in": "r²SCAN+U (U = 3 eV on Cu and 1 eV on V)", "starting_structure": "a calculated one from the Materials Project"}, "values": {"sites": {"Cu1": {"Vzz_1e21_V_per_m2": -18.1, "asymmetry": 0.08, "Vzz_axis": "along a", "isotope": "63Cu", "quadrupole_coupling_size_MHz": 96.2, "highest_NQR_line_MHz": 48.1}, "Cu2": {"Vzz_1e21_V_per_m2": -17.0, "asymmetry": 0.52, "Vzz_axis": "at 73° to its shortest bond (to O)", "isotope": "63Cu", "quadrupole_coupling_size_MHz": 90.5, "highest_NQR_line_MHz": 47.2}, "Mg1": {"Vzz_1e21_V_per_m2": -0.59, "asymmetry": 0.92, "isotope": "25Mg", "quadrupole_coupling_size_MHz": 2.84, "highest_NQR_line_MHz": 0.761}, "Mg2": {"Vzz_1e21_V_per_m2": 1.42, "asymmetry": 0.67, "isotope": "25Mg", "quadrupole_coupling_size_MHz": 6.83, "highest_NQR_line_MHz": 1.91}, "V1": {"Vzz_1e21_V_per_m2": 6.13, "asymmetry": 0.41, "isotope": "51V", "quadrupole_coupling_size_MHz": 7.71, "highest_NQR_line_MHz": 1.62}, "V2": {"Vzz_1e21_V_per_m2": 4.78, "asymmetry": 0.22, "isotope": "51V", "quadrupole_coupling_size_MHz": 6.01, "highest_NQR_line_MHz": 1.28}, "V3": {"Vzz_1e21_V_per_m2": 6.46, "asymmetry": 0.24, "isotope": "51V", "quadrupole_coupling_size_MHz": 8.12, "highest_NQR_line_MHz": 1.73}, "O1": {"Vzz_1e21_V_per_m2": 3.91, "asymmetry": 0.29, "isotope": "17O", "quadrupole_coupling_size_MHz": 2.42, "highest_NQR_line_MHz": 0.714}, "O2": {"Vzz_1e21_V_per_m2": -2.97, "asymmetry": 0.01, "isotope": "17O", "quadrupole_coupling_size_MHz": 1.84, "highest_NQR_line_MHz": 0.551}, "O3": {"Vzz_1e21_V_per_m2": 4.54, "asymmetry": 0.26, "isotope": "17O", "quadrupole_coupling_size_MHz": 2.81, "highest_NQR_line_MHz": 0.831}, "O4": {"Vzz_1e21_V_per_m2": -4.89, "asymmetry": 0.88, "isotope": "17O", "quadrupole_coupling_size_MHz": 3.03, "highest_NQR_line_MHz": 0.817}, "O5": {"Vzz_1e21_V_per_m2": 4.25, "asymmetry": 0.25, "isotope": "17O", "quadrupole_coupling_size_MHz": 2.63, "highest_NQR_line_MHz": 0.779}, "O6": {"Vzz_1e21_V_per_m2": -5.27, "asymmetry": 0.84, "isotope": "17O", "quadrupole_coupling_size_MHz": 3.26, "highest_NQR_line_MHz": 0.886}, "O7": {"Vzz_1e21_V_per_m2": 4.21, "asymmetry": 0.2, "isotope": "17O", "quadrupole_coupling_size_MHz": 2.6, "highest_NQR_line_MHz": 0.775}, "O8": {"Vzz_1e21_V_per_m2": -2.43, "asymmetry": 0.43, "isotope": "17O", "quadrupole_coupling_size_MHz": 1.5, "highest_NQR_line_MHz": 0.437}, "O9": {"Vzz_1e21_V_per_m2": 4.23, "asymmetry": 0.14, "isotope": "17O", "quadrupole_coupling_size_MHz": 2.62, "highest_NQR_line_MHz": 0.783}, "O10": {"Vzz_1e21_V_per_m2": 4.62, "asymmetry": 0.81, "isotope": "17O", "quadrupole_coupling_size_MHz": 2.86, "highest_NQR_line_MHz": 0.78}, "O11": {"Vzz_1e21_V_per_m2": -3.23, "asymmetry": 0.47, "isotope": "17O", "quadrupole_coupling_size_MHz": 2.0, "highest_NQR_line_MHz": 0.577}}}, "ground_state": {"method": "r²SCAN+U", "program": "dft", "energy_above_hull_meV_per_atom": 10, "magnetic_order": "antiferromagnetic"}, "notes_on_the_results": {"notes": ["By Löwdin's projections, Cu1's d orbitals hold 9.23 electrons, and dxy + dx²−y² − (dxz + dyz)/2 − dz² is −0.68, with z along the axis of Vzz; Cu2's d orbitals hold 9.22 electrons, and dxy + dx²−y² − (dxz + dyz)/2 − dz² is −0.67, with z along the axis of Vzz. These counts move charge from anions to cations, so they compare only between sites with like neighbours, and to about 0.03 electron. A positive imbalance makes Vzz more positive, but uneven p orbitals, which aren't counted, often outweigh it.", "Where the asymmetry is near 1, Vzz's sign and axis say little.", "The remaining notes are on the crystal's structure and ground state.", "The crystal's relaxation moved far from the starting structure.", "The electrons with a U may settle in several states, and this is the lowest that a search found in this cell."]}, "run_times": {"this_property": ["r²SCAN+U single point with electric field gradients (66 atoms, 54 k-points, spin-polarised): 11 min on 16 vCPUs (Intel Xeon).", "r²SCAN+U single point (66 atoms, 54 k-points, spin-polarised): 4.3 min on 16 vCPUs (AMD EPYC).", "Together these used 4.1 vCPU-hours."]}}